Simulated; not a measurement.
{"formula": "MnFe7", "space_group": "Im-3m", "property": "Bader charges", "method": {"name": "r²SCAN, with Bader's analysis of the density", "program": "our DFT code", "known_error": "In our tests on over 100 crystals, our DFT code's and VASP's mean charges of an element differed by 0.01 e in the median, and by about 0.3 e at most, in perchlorates, where our DFT code's match a calculation with all the electrons."}, "notes": ["A Bader charge is not an oxidation state: in a salt it's usually smaller, and in an alloy it also counts how the atoms share the space.", "Our own script averages the atoms' charges, and gives any maximum of the density on a bond between two like atoms of a non-metal or metalloid to those atoms.", "Electrons between the atoms, as in an electride, count as an atom's unless the density has a maximum there.", "The remaining notes are on the crystal's structure and ground state.", "r²SCAN puts the magnetic metals Cr, Fe and Co too low in energy beside many of their compounds, so one that has been made can seem unstable, most of all where that element is among its competing phases.", "r²SCAN can give a metal moments that are too large, or that the real one lacks, and can choose the wrong order."], "structure": {"cell": {"a": 5.788}, "sites": [["Mn", "2a", 0, 0, 0], ["Fe", "6b", 0, 0.5, 0.5], ["Fe", "8c", 0.25, 0.25, 0.25]], "relaxed_in": "r²SCAN", "starting_structure": "a calculated one from the Open Quantum Materials Database"}, "values": {"mean_charges_e": {"Mn": 0.24, "Fe": -0.03}, "mean_basin_volumes_Å3": {"Mn": 11.6, "Fe": 12.2}}, "ground_state": {"method": "r²SCAN", "program": "our DFT code", "energy_above_hull_meV_per_atom": 64, "magnetic_order": "ferromagnetic"}, "run_times": {"this_property": ["Our DFT code, r²SCAN single point with Bader charges (8 atoms, 10×10×10 k-mesh, spin-polarised): 42 s on 4 vCPUs (AMD EPYC)."]}}